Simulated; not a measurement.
{"formula": "Co3(AsO4)2", "space_group": "I-4", "property": "relaxed structure and formation energy", "method": {"name": "r²SCAN+U (U = 2.3 eV on Co)", "program": "dft", "known_error": "On oxides and halides with a U in our tests, it missed measured formation enthalpies by 0.03 eV per atom and volumes by 1% on average. Its competing phases and elements may have used any of our builds. Put on one zero, their energies agreed within 0.13 meV per atom in nine of ten, but about one magnetic run in fifty ended in another state."}, "notes": ["A learned potential took the relaxation's first steps, and DFT finished it. No distortion of lower symmetry was looked for, except any that an order of spins or orbitals brings, so the crystal may be unstable against one.", "The hull is built from a list of measured and predicted phases of these elements, in the same method. Most of those were relaxed by a learned potential and then loosely by DFT, which in a few left the potential's cell as it was.", "The energies of the metals with a U, and of O₂, F₂ and Cl₂, each have a shift that is fitted to measured formation enthalpies.", "A label such as Co1 counts that element's sites, in the structure's order.", "The formation energy is relative to Co's fitted energy, black As (not its usual form) and O₂'s fitted energy.", "In our tests on oxides, the gap in r²SCAN with a U missed measured ones by 0.5 eV on average, and was about as often too wide as too narrow.", "r²SCAN+U can choose the wrong magnetic order, or give one to a crystal that really has none."], "caution": "Some of these results are doubtful; see the notes after them.", "values": {"formation_energy_eV_per_atom": -1.424, "energy_above_hull_meV_per_atom": 13, "band_gap_eV": 2.54, "gap_is_direct": false, "least_direct_gap_eV": 2.57, "density_g_per_cm3": 5.12, "volume_Å3_per_atom": 11.34, "magnetic_order": "ferrimagnetic", "kind_of_order_is_decided_in_this_method": false, "net_moment_μB_per_formula_unit": 1.0, "dimensions_of_bonding": 3, "is_polar": false, "nearest_neighbours_Å": {"As–O": 1.67, "Co–O": 2.03}, "neighbours": {"Co1": "8 O (4 at 2.13 and 4 at 2.65 Å)", "Co2 and Co3": "6 O at 2.07 to 2.21 Å [CoO₆ octahedron, angles 79 to 105°]", "Co4": "6 O at 2.03 to 2.20 Å [CoO₆ octahedron, angles 75 to 99°]", "As1, As2 and As3": "4 O at 1.67 to 1.75 Å [AsO₄ tetrahedron, angles 99 to 123°]", "O1": "1 As at 1.75 Å and 3 Co (1 at 2.11, 1 at 2.13 and 1 at 2.20 Å)", "O2, O4, O5 and O6": "1 As at 1.67 to 1.70 Å and 2 Co at 2.03 to 2.21 Å", "O3": "1 As at 1.69 Å and 3 Co (1 at 2.10, 1 at 2.15 and 1 at 2.65 Å)"}, "shortest_distances_of_other_pairs_Å": {"Co–Co": 3.04}, "lowest_mixture_of_other_formulas": [{"formula": "Co7O2(AsO6)(AsO4)", "space_group": "Imma", "share_of_atoms": 0.538, "formation_energy_eV_per_atom": -1.394, "structure_is_from": "the Materials Project"}, {"formula": "CoAs2O6", "space_group": "P-31m", "share_of_atoms": 0.462, "formation_energy_eV_per_atom": -1.44, "structure_is_from": "the Materials Project"}], "energy_above_that_mixture_meV_per_atom": -9}, "measured": ["Measured on Co3(AsO4)2 (P21/c): density 5.2 g/cm³ (single crystal, X-ray density, X-ray diffraction).", "Measured on Co3(AsO4)2 (phase not stated): formation enthalpy -1864.3 kJ/mol (298.15 K).", "Measured on Co3(AsO4)2 (phase not stated): formation enthalpy -1864.3 kJ/mol, or -1.4863 eV/atom (298.15 K)."], "structure": {"cell": {"a": 6.885, "c": 18.664}, "sites": [["Co", "2a", 0, 0, 0], ["Co", "4e", 0, 0, 0.2729], ["Co", "4f", 0, 0.5, 0.0226], ["Co", "8g", 0.2463, 0.2459, 0.3734], ["As", "2b", 0, 0, 0.5], ["As", "2c", 0, 0.5, 0.25], ["As", "8g", 0.1546, 0.7535, 0.8741], ["O", "8g", 0.0043, 0.2732, 0.9467], ["O", "8g", 0.0103, 0.2045, 0.8086], ["O", "8g", 0.0421, 0.2715, 0.0995], ["O", "8g", 0.0504, 0.2192, 0.6423], ["O", "8g", 0.0461, 0.292, 0.2953], ["O", "8g", 0.0583, 0.2091, 0.4567]], "relaxed_in": "r²SCAN+U (U = 2.3 eV on Co)", "before_relaxation": {"source": "a calculated one from the Materials Project", "space_group": "I-4", "cell": {"a": 6.962, "c": 18.903}, "sites": [["Co", "2a", 0, 0, 0], ["Co", "4e", 0, 0, 0.2715], ["Co", "4f", 0, 0.5, 0.0244], ["Co", "8g", 0.246, 0.2462, 0.3739], ["As", "2b", 0, 0, 0.5], ["As", "2c", 0, 0.5, 0.25], ["As", "8g", 0.1551, 0.7516, 0.8734], ["O", "8g", 0.0048, 0.2739, 0.9467], ["O", "8g", 0.0142, 0.2042, 0.8086], ["O", "8g", 0.0426, 0.2743, 0.0996], ["O", "8g", 0.0471, 0.2182, 0.6446], ["O", "8g", 0.0532, 0.2894, 0.2943], ["O", "8g", 0.06, 0.211, 0.4566]]}}, "notes_on_the_results": {"notes": ["Through its 6 to 8 O, each Co shares edges with 2 to 8 Co and 0 to 4 As, and corners with 0 to 2 Co and 0 to 6 As. Through their 4 O, As1 and As2 each share corners with 8 Co. Through its 4 O, As3 shares edges with 2 Co, and corners with 6 Co.", "The crystal lies 13 meV per atom above another structure of this formula, one from the Materials Project in space group P2_1/c. That structure has a formation energy of −1.437 eV per atom and 11.2 Å³ per atom, and is listed with 52 atoms in its primitive cell. On its own mesh of k-points, that structure's gap is 2.6 eV in r²SCAN+U (a full calculation may find another magnetic order, and a gap that differs by about 1 eV).", "The magnetic order is undecided, since the lowest states are too close to rank with confidence.", "Occupations of the d shells' natural orbitals, out of 1 for each spin, with U = 2.3 eV on Co: Co1, majority 1.00 × 5 and minority 1.00, 0.99, 0.09, 0.07 × 2; Co2, majority 1.00 × 3, 0.99 × 2 and minority 0.99 × 2, 0.10, 0.09, 0.04; Co3, majority 1.00 × 3, 0.99 × 2 and minority 1.00, 0.99, 0.10 × 2, 0.03; Co4, majority 1.00 × 3, 0.99 × 2 and minority 0.99 × 2, 0.12, 0.10, 0.04.", "The electrons with a U may settle in several states, and this is the lowest that a search found in this cell.", "The band gap runs from the top of the valence bands at a point near k = (0.06, 0.5, 0.17) in the minority spin to the bottom of the conduction bands at Γ in the other. The least direct gap within one spin lies at Γ. Here k is in the reciprocal axes of the conventional cell."]}, "run_times": {"relaxation_and_ground_state": ["The learned potential PET-OMat, first guess at the structure, which DFT may not use (39 atoms): 14 s on 4 vCPUs (AMD EPYC).", "r²SCAN+U single point, 85 runs (spin-polarised): from 10 s (39 atoms, 16 k-points, light settings) to 3.1 min (39 atoms, 32 k-points, light settings) on 16 vCPUs, summing to 86 min.", "r²SCAN+U single point (39 atoms, 32 k-points, light settings): 27 s on 4 vCPUs (AMD EPYC).", "r²SCAN+U search for the lowest filling of the orbitals, 2 runs (39 atoms, 9 k-points, spin-polarised, light settings): 2.5 to 9.3 min each on 4 vCPUs.", "r²SCAN+U relaxation (39 atoms, 32 k-points, spin-polarised, 5 steps): 94 s on 16 vCPUs (Intel Xeon).", "r²SCAN+U single point with band energies, 2 runs (39 atoms, 100 k-points, spin-polarised): 96 s (bands at 66 k-points) and 2.5 min (bands at 43 k-points) on 16 vCPUs.", "Together these used 25 vCPU-hours."]}}